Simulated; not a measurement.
{"formula": "CaNb2O6", "space_group": "Pbcn", "property": "relaxed structure and ground state", "method": {"name": "r²SCAN0", "program": "dft", "in_general": "The crystal is relaxed with density functional theory in a plane-wave PAW code, using r²SCAN0, a hybrid of r²SCAN with a quarter of exact exchange, with spin. DFT starts from a learned potential's guess (PET-MAD or PET-OMat) where that lies near the starting structure, and from the starting structure too where the guess goes far. A few collinear magnetic orders are tried wherever a moment survives, and the relaxation keeps the starting symmetry unless such an order lowers it. All this is at 0 K, for perfectly ordered crystals, without zero-point energy, spin–orbit coupling, a Hubbard U or long-range dispersion forces. Here r²SCAN relaxes each crystal first and searches its magnetic orders. r²SCAN0 then relaxes it again on a coarser k-mesh, and its energy is corrected to the usual mesh by the change that r²SCAN shows between the two. In HSE06, where we tested it, that leaves an error of about 2 meV per atom in an insulator, and up to 20 in a metal. Where both functionals give a crystal no moments and a gap of over 0.15 eV, and r²SCAN shows that the coarser mesh displaces its structure, that is corrected in the same way."}, "structure": {"cell": {"a": 14.937, "b": 5.746, "c": 5.189}, "sites": [["Ca", "4c", 0, 0.2217, 0.25], ["Nb", "8d", 0.1653, 0.3146, 0.7012], ["O", "8d", 0.0889, 0.1003, 0.5965], ["O", "8d", 0.1003, 0.4304, 0.992], ["O", "8d", 0.2429, 0.3604, 0.3764]], "relaxed_in": "r²SCAN0", "starting_structure": "a measured one from the Crystallography Open Database", "before_relaxation": {"space_group": "Pbcn", "cell": {"a": 14.926, "b": 5.752, "c": 5.204}, "sites": [["Ca", "4c", 0, 0.2244, 0.25], ["Nb", "8d", 0.1653, 0.3166, 0.7013], ["O", "8d", 0.0893, 0.0997, 0.596], ["O", "8d", 0.1003, 0.428, 0.9944], ["O", "8d", 0.2424, 0.3649, 0.3734]]}}, "values": {"volume_Å3_per_atom": 12.37, "density_g_per_cm3": 4.8, "formation_energy_eV_per_atom": -3.164, "band_gap_eV": 6.54, "least_direct_gap_eV": 6.63, "magnetic_order": "none"}, "measured": ["Measured at an unlisted temperature: a = 14.926 Å, b = 5.752 Å and c = 5.204 Å (Cummings and Simonsen, American Mineralogist 55, 90, 1970; COD 9000191). The relaxed volume is 0.3% smaller. In the measured cell, the relaxed fractional coordinates put every atom within 0.04 Å of its measured place."], "notes_on_the_results": {"notes": ["Relaxed CaNb₂O₆: space group Pbcn, 36 atoms in the primitive cell, 12.37 Å³ per atom, 4.80 g/cm³", "Neighbours: Ca has 8 O (4 at 2.34, 2 at 2.41 and 2 at 2.80 Å). Nb has 6 O (5 at 1.76 to 2.07 and 1 at 2.38 Å) [NbO₆ octahedron, uneven bonds, angles 71 to 104°]. O1 has 1 Nb at 1.76 Å and 2 Ca at 2.34 and 2.41 Å. O2 has 2 Nb at 1.91 and 2.07 Å (115° apart) and 2 Ca at 2.34 and 2.80 Å. O3 has 3 Nb (1 at 1.93, 1 at 2.06 and 1 at 2.38 Å, the nearest two 136° apart). The shortest Nb–Nb distance is 3.36 Å, Ca–Nb 3.44 Å and Ca–Ca 3.64 Å.", "Formation energy: −3.164 eV per atom, from fcc Ca (space group Fm-3m), bcc Nb (space group Im-3m) and O₂ molecules.", "Magnetism: no moments.", "r²SCAN had relaxed the crystal to 12.58 Å³ per atom.", "Band gap (r²SCAN0): 6.54 eV, indirect, from a point near k = (0, 0, 0.32) to Γ. The least direct gap is 6.63 eV, at Γ. On this structure r²SCAN's gap is 4.32 eV, and its least direct gap is 4.42 eV. Here k is in the reciprocal axes of the conventional cell."]}, "run_times": {"this_calculation": ["r²SCAN single point, 3 runs (36 atoms): from 9 s to 21 s (both of those: 100 k-points) on 16 vCPUs (AMD EPYC), summing to 47 s.", "r²SCAN single point (36 atoms, 9 k-points): 11 s on 4 vCPUs (AMD EPYC).", "r²SCAN relaxation (36 atoms, 24 k-points, 8 steps): 72 s on 16 vCPUs (Intel Xeon).", "r²SCAN0 relaxation (36 atoms, 9 k-points, 5 steps): 6.7 min on 16 vCPUs (AMD EPYC).", "r²SCAN single point with band energies, 2 runs (36 atoms, 24 k-points): 8 s (bands at 11 k-points) and 39 s (bands at 48 k-points) on 16 vCPUs (AMD EPYC).", "r²SCAN0 single point with band energies (36 atoms, 12 k-points, bands at 1 k-point): 1.9 min on 16 vCPUs (Intel Xeon).", "Together these used 3.0 vCPU-hours."]}}